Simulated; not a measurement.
{"formula": "U2Pd2Sn", "space_group": "P4/mbm", "property": "altermagnetism and spin splitting", "method": {"name": "r²SCAN", "program": "dft", "known_error": "Its classing of a given order agreed with a second analysis for all 137 antiferromagnets in our tests, so it is as sure as the calculated order and structure."}, "notes": ["These values belong to the calculated collinear order, which may well not be the real one, and another order would have others.", "The values leave out spin–orbit coupling.", "The remaining notes are on the crystal's structure and ground state.", "A partly filled 5f shell has several states in r²SCAN, and a calculation can end in one that is up to 0.1 eV per atom above the lowest, with another gap and another ranking of the magnetic orders. In our tests, r²SCAN's volumes for metals with moments on uranium ran from 4% too small to 7% too large.", "The moments on uranium are the spins alone, without the orbital moment, which opposes the spin and is usually as large or larger. The real moments on uranium, and their order, may be quite different, and in many such metals they vanish.", "DFT can miss strong correlation in the 5f bands of uranium, so the real states at the Fermi level may be quite different.", "r²SCAN can give a metal moments that are too large, or that the real one lacks, and can choose the wrong order."], "caution": "The crystal's structure or ground state is in some doubt; see the notes after the results.", "structure": {"cell": {"a": 7.769, "c": 3.777}, "sites": [["U", "4g", 0.1781, 0.6781, 0], ["Pd", "4h", 0.3743, 0.8743, 0.5], ["Sn", "2b", 0, 0, 0.5]], "relaxed_in": "r²SCAN", "starting_structure": "a calculated one from the Materials Project"}, "values": {"is_altermagnet": false, "largest_spin_moment_within_a_sphere_μB": 2.35, "best_other_order_less_best_altermagnet_meV_per_magnetic_atom": -37}, "measured": ["Measured: ordered moment 2 μB (for U, give or take 0.1, at 10 K, by neutron diffraction).", "Measured: ordered moment 2 μB (for U, 10 K, neutron diffraction)."], "ground_state": {"method": "r²SCAN", "program": "dft", "energy_above_hull_meV_per_atom": 27, "magnetic_order": "antiferromagnetic"}, "notes_on_the_results": {"notes": ["In the calculated order, spins are opposed in all of the U–U pairs at 3.78 Å and in all at 3.91 Å. The real crystal's pattern can be another.", "It isn't an altermagnet, since a translation takes one spin's atoms to the other's, which makes the two spins' bands the same at every k-point. Of the orders that were searched, the best altermagnet lies 37 meV per U higher. That compares the best order of each sort on the structure and k-points of the search's rougher runs, and so leaves out what each gains by relaxing.", "The remaining notes are on the crystal's structure and ground state.", "In its magnetic order, a distortion shifts atoms by up to 0.01 Å, which is averaged out in the structure that is given."]}}